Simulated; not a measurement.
{"formula": "Mg2MnVO6", "space_group": "P1", "property": "electric field gradients and quadrupole couplings", "method": {"name": "r²SCAN+U (U = 1.7 eV on Mn and 1 eV on V)", "program": "dft", "known_error": "In our tests on 74 crystals, none a known magnet or with a U, 83 quadrupole couplings lay typically 10% from the measured ones, but small ones can be far off, and in four salts with nearly degenerate d orbitals Fe's Mössbauer splittings were mostly 1.6 to 3 times too large."}, "notes": ["The gradients are for atoms at rest. Vzz is the tensor's principal value of largest size. A coupling is the size of eQVzz/h, for the isotope's tabulated quadrupole moment Q (Stone, IAEA, INDC(NDS)-0833, 2021). A site's number counts its element's sites in the structure's order.", "The gradients are those of the magnetic state, whose order, uneven filling of the orbitals or slight distortion can give a site a gradient or an asymmetry that the structure's symmetry forbids. Where it makes a site's atoms differ, the largest is given. An NQR line leaves out the hyperfine field of that order, which would split it.", "The remaining notes are on the crystal's structure and ground state.", "In our tests on oxides, the gap in r²SCAN with a U missed measured ones by 0.5 eV on average, and was about as often too wide as too narrow.", "r²SCAN+U can choose the wrong magnetic order, or give one to a crystal that really has none."], "caution": "The crystal's structure or ground state is in some doubt; see the notes after the results.", "values": {"sites": {"Mg1": {"Vzz_1e21_V_per_m2": 1.42, "asymmetry": 0.5, "isotope": "25Mg", "quadrupole_coupling_size_MHz": 6.83, "highest_NQR_line_MHz": 1.96}, "Mg2": {"Vzz_1e21_V_per_m2": 0.86, "asymmetry": 0.48, "isotope": "25Mg", "quadrupole_coupling_size_MHz": 4.15, "highest_NQR_line_MHz": 1.2}, "Mn": {"Vzz_1e21_V_per_m2": -4.03, "asymmetry": 0.29, "isotope": "55Mn", "quadrupole_coupling_size_MHz": 32.2, "highest_NQR_line_MHz": 9.5}, "V": {"Vzz_1e21_V_per_m2": -6.59, "asymmetry": 0.18, "Vzz_axis": "towards a neighbouring O", "isotope": "51V", "quadrupole_coupling_size_MHz": 8.29, "highest_NQR_line_MHz": 1.77}, "O1": {"Vzz_1e21_V_per_m2": 6.92, "asymmetry": 0.26, "isotope": "17O", "quadrupole_coupling_size_MHz": 4.28, "highest_NQR_line_MHz": 1.27}, "O2": {"Vzz_1e21_V_per_m2": 4.13, "asymmetry": 0.74, "isotope": "17O", "quadrupole_coupling_size_MHz": 2.56, "highest_NQR_line_MHz": 0.706}, "O3": {"Vzz_1e21_V_per_m2": 5.53, "asymmetry": 0.38, "isotope": "17O", "quadrupole_coupling_size_MHz": 3.42, "highest_NQR_line_MHz": 0.999}, "O4": {"Vzz_1e21_V_per_m2": 4.47, "asymmetry": 0.3, "isotope": "17O", "quadrupole_coupling_size_MHz": 2.77, "highest_NQR_line_MHz": 0.816}, "O5": {"Vzz_1e21_V_per_m2": 7.55, "asymmetry": 0.33, "isotope": "17O", "quadrupole_coupling_size_MHz": 4.67, "highest_NQR_line_MHz": 1.37}, "O6": {"Vzz_1e21_V_per_m2": 4.47, "asymmetry": 0.45, "isotope": "17O", "quadrupole_coupling_size_MHz": 2.77, "highest_NQR_line_MHz": 0.801}}}, "structure": {"cell": {"a": 4.976, "b": 5.048, "c": 5.34, "alpha": 61.93, "beta": 89.47, "gamma": 61.19}, "sites": [["Mg", "1a", 0, 0, 0], ["Mg", "1a", 0.4945, 0.0168, 0.481], ["Mn", "1a", 0.7825, 0.4374, 0.3543], ["V", "1a", 0.2833, 0.4253, 0.8536], ["O", "1a", 0.0752, 0.5157, 0.1649], ["O", "1a", 0.2091, 0.8578, 0.6983], ["O", "1a", 0.3985, 0.9539, 0.1469], ["O", "1a", 0.5623, 0.2689, 0.6623], ["O", "1a", 0.6871, 0.2479, 0.1703], ["O", "1a", 0.9304, 0.5189, 0.6602]], "relaxed_in": "r²SCAN+U (U = 1.7 eV on Mn and 1 eV on V)", "starting_structure": "a calculated one from the Alexandria database"}, "ground_state": {"method": "r²SCAN+U", "program": "dft", "energy_above_hull_meV_per_atom": 96, "magnetic_order": "ferromagnetic"}, "notes_on_the_results": {"notes": ["By Löwdin's projections, V's d orbitals hold 3.14 electrons, and dxy + dx²−y² − (dxz + dyz)/2 − dz² is −0.10, with z along the axis of Vzz. These counts move charge from anions to cations, so they compare only between sites with like neighbours, and to about 0.03 electron. A positive imbalance makes Vzz more positive, but uneven p orbitals, which aren't counted, often outweigh it.", "The remaining notes are on the crystal's structure and ground state.", "The electrons with a U may settle in several states, and this is the lowest that a search found in this cell."]}, "run_times": {"this_property": ["r²SCAN+U single point with electric field gradients (10 atoms, 448 k-points, spin-polarised): 44 s on 16 vCPUs (AMD EPYC).", "r²SCAN+U single point (10 atoms, 448 k-points, spin-polarised): 60 s on 16 vCPUs (AMD EPYC).", "Together these used 28 vCPU-minutes."]}}